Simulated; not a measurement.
{"material": "amorphous Be₂Ta₂O₇ on 4H-SiC", "family": "amorphous insulators on GaN and silicon carbide", "design": {"channel": "4H-SiC", "host": "Be", "guest": "Ta", "share": 0.5, "nitrogen": 0}, "what": "one periodic stack of amorphous Be₂Ta₂O₇ and 4H-SiC(0001), with two interfaces", "formula": "Be20Ta20C120H24O82Si120", "method": "Quenched from the melt with the learned potential PET-MAD, and partly relaxed in r²SCAN with the channel's inner planes held. The barriers use this stack's line-up, HSE06 edges for the channel, and dielectric-dependent PBE0 edges for the vibrating glass. The channel is two mirrored halves, whose backs are capped with hydrogen and face each other across a gap.", "check_against_measurements": {"summary": "Barriers for holes were compared with 18 photoemission values from three groups, mostly of simple oxides on GaN. A change of insulator within one group's values was 0.63 eV off, against 1.03 eV for predicting no change, but among the metal oxides alone it was hardly better than predicting no change. Barriers for electrons failed the same check (1.6 eV off, no better than no change), and oxynitrides, the interface's own dipole and the other properties are unchecked.", "properties": {"barrier for holes": {"bar": "missed, with an error in a change of 0.63 eV, where 0.5 was allowed and predicting no change gives 1.03", "least_change_taken_as_resolved": "0.65 eV"}}, "failed": {"barrier for electrons": "an error in a change of 1.63 eV, against a bar of 0.50 and 1.60 for predicting no change"}}, "known_limit": "Against 12 measured cases on GaN and SiC, ten of this method's conduction edges were within about 0.8 eV, as often high as low. MgO's was about 3 eV too low, and that of an oxide of Al and Ti 1.5 eV too high. So a change in the barrier for electrons between insulators was no better than predicting none.", "caveats": ["By our own rule, a cell is partly crystallised if its cations' strongest Bragg peak is over half a perfect crystal's. Glassy ones have 0.15 to 0.4 of it, and some lie between.", "The hybrid's gaps of these glasses can miss those of real films by about 2 eV either way. Silica's is 9.9 eV against a measured 8.9 (Afanas'ev and Stesmans, 2000), and MgO's barriers on GaN are 2.3 eV for holes and 0.1 for electrons, against a measured 1.2 and 2.8 (Supardan and colleagues, 2019)."], "quench_ps": 14.4, "partly_crystallised": false, "strongest_bragg_peak_of_the_cations": 0.166, "barriers_ev": {"electrons": 0.687, "holes": 2.376}, "r2scan_gap_at_one_k_point_ev": 2.631, "largest_force_left_ev_angstrom": 0.066, "structure_from_learned_potential": {"lattice_angstrom": [[9.228, 5.328, 0.0], [-9.228, 5.328, 0.0], [0.0, 0.0, 45.175]], "sites_fractional": [["Si", 0.9986, 0.5026, 0.6074], ["Si", 0.1645, 0.8357, 0.6055], ["Si", 0.9973, 0.0039, 0.6052], ["Si", 0.1597, 0.3353, 0.6076], ["Si", 0.3332, 0.6729, 0.6071], ["Si", 0.336, 0.1736, 0.6071], ["Si", 0.5014, 0.5032, 0.6064], ["Si", 0.6665, 0.8377, 0.6046], ["Si", 0.5029, 0.0079, 0.6076], ["Si", 0.6647, 0.3385, 0.6068], ["Si", 0.8333, 0.6731, 0.607], ["Si", 0.8298, 0.1682, 0.6048], ["C", 0.1655, 0.6695, 0.5926], ["C", 0.3339, 0.0037, 0.5938], ["C", 0.1669, 0.1714, 0.5936], ["C", 0.3312, 0.5016, 0.5944], ["C", 0.5002, 0.8397, 0.5929], ["C", 0.4998, 0.3377, 0.5921], ["C", 0.6666, 0.67, 0.5923], ["C", 0.8319, 0.0031, 0.5913], ["C", 0.6658, 0.1721, 0.5923], ["C", 0.8326, 0.5052, 0.5938], ["C", 0.9987, 0.8371, 0.5922], ["C", 0.9969, 0.3353, 0.5922], ["Si", 0.1664, 0.6669, 0.551], ["Si", 0.3338, 0.0006, 0.5513], ["Si", 0.1671, 0.168, 0.5512], ["Si", 0.3326, 0.4998, 0.5516], ["Si", 0.4998, 0.8347, 0.551], ["Si", 0.4999, 0.3341, 0.5507], ["Si", 0.6667, 0.6668, 0.5507], ["Si", 0.833, 0.0004, 0.5501], ["Si", 0.6664, 0.1676, 0.5507], ["Si", 0.8332, 0.5009, 0.5514], ["Si", 0.9995, 0.8336, 0.5506], ["Si", 0.9996, 0.3338, 0.5508], ["C", 0.1667, 0.5, 0.5371], ["C", 0.3333, 0.8333, 0.5371], ["C", 0.1667, 1.0, 0.5371], ["C", 0.3333, 0.3333, 0.5371], ["C", 0.5, 0.6667, 0.5371], ["C", 0.5, 0.1667, 0.5371], ["C", 0.6667, 0.5, 0.5371], ["C", 0.8333, 0.8333, 0.5371], ["C", 0.6667, 1.0, 0.5371], ["C", 0.8333, 0.3333, 0.5371], ["C", 0.0, 0.6667, 0.5371], ["C", 0.0, 0.1667, 0.5371], ["Si", 0.1667, 0.5, 0.4952], ["Si", 0.3333, 0.8333, 0.4952], ["Si", 0.1667, 1.0, 0.4952], ["Si", 0.3333, 0.3333, 0.4952], ["Si", 0.5, 0.6667, 0.4952], ["Si", 0.5, 0.1667, 0.4952], ["Si", 0.6667, 0.5, 0.4952], ["Si", 0.8333, 0.8333, 0.4952], ["Si", 0.6667, 1.0, 0.4952], ["Si", 0.8333, 0.3333, 0.4952], ["Si", 0.0, 0.6667, 0.4952], ["Si", 0.0, 0.1667, 0.4952], ["C", 0.1667, 0.6667, 0.4812], ["C", 0.3333, 0.0, 0.4812], ["C", 0.1667, 0.1667, 0.4812], ["C", 0.3333, 0.5, 0.4812], ["C", 0.5, 0.8333, 0.4812], ["C", 0.5, 0.3333, 0.4812], ["C", 0.6667, 0.6667, 0.4812], ["C", 0.8333, 0.0, 0.4812], ["C", 0.6667, 0.1667, 0.4812], ["C", 0.8333, 0.5, 0.4812], ["C", 0.0, 0.8333, 0.4812], ["C", 0.0, 0.3333, 0.4812], ["Si", 0.1667, 0.6667, 0.4394], ["Si", 0.3333, 0.0, 0.4394], ["Si", 0.1667, 0.1667, 0.4394], ["Si", 0.3333, 0.5, 0.4394], ["Si", 0.5, 0.8333, 0.4394], ["Si", 0.5, 0.3333, 0.4394], ["Si", 0.6667, 0.6667, 0.4394], ["Si", 0.8333, 0.0, 0.4394], ["Si", 0.6667, 0.1667, 0.4394], ["Si", 0.8333, 0.5, 0.4394], ["Si", 0.0, 0.8333, 0.4394], ["Si", 0.0, 0.3333, 0.4394], ["C", 1.0, 0.5, 0.4256], ["C", 0.1667, 0.8333, 0.4256], ["C", 0.0, 0.0, 0.4256], ["C", 0.1667, 0.3333, 0.4256], ["C", 0.3333, 0.6667, 0.4256], ["C", 0.3333, 0.1667, 0.4256], ["C", 0.5, 0.5, 0.4256], ["C", 0.6667, 0.8333, 0.4256], ["C", 0.5, 1.0, 0.4256], ["C", 0.6667, 0.3333, 0.4256], ["C", 0.8333, 0.6667, 0.4256], ["C", 0.8333, 0.1667, 0.4256], ["Si", 1.0, 0.5, 0.3837], ["Si", 0.1667, 0.8333, 0.3837], ["Si", 0.0, 0.0, 0.3837], ["Si", 0.1667, 0.3333, 0.3837], ["Si", 0.3333, 0.6667, 0.3837], ["Si", 0.3333, 0.1667, 0.3837], ["Si", 0.5, 0.5, 0.3837], ["Si", 0.6667, 0.8333, 0.3837], ["Si", 0.5, 1.0, 0.3837], ["Si", 0.6667, 0.3333, 0.3837], ["Si", 0.8333, 0.6667, 0.3837], ["Si", 0.8333, 0.1667, 0.3837], ["C", 0.1667, 0.6667, 0.3697], ["C", 0.3333, 0.0, 0.3697], ["C", 0.1667, 0.1667, 0.3697], ["C", 0.3333, 0.5, 0.3697], ["C", 0.5, 0.8333, 0.3697], ["C", 0.5, 0.3333, 0.3697], ["C", 0.6667, 0.6667, 0.3697], ["C", 0.8333, 0.0, 0.3697], ["C", 0.6667, 0.1667, 0.3697], ["C", 0.8333, 0.5, 0.3697], ["C", 0.0, 0.8333, 0.3697], ["C", 0.0, 0.3333, 0.3697], ["H", 0.1667, 0.6667, 0.346], ["H", 0.3333, 0.0, 0.346], ["H", 0.1667, 0.1667, 0.346], ["H", 0.3333, 0.5, 0.346], ["H", 0.5, 0.8333, 0.346], ["H", 0.5, 0.3333, 0.346], ["H", 0.6667, 0.6667, 0.346], ["H", 0.8333, 0.0, 0.346], ["H", 0.6667, 0.1667, 0.346], ["H", 0.8333, 0.5, 0.346], ["H", 0.0, 0.8333, 0.346], ["H", 0.0, 0.3333, 0.346], ["Si", 0.998, 0.5038, 0.0013], ["Si", 0.1685, 0.8375, 0.0012], ["Si", 0.0019, 0.0033, 0.0007], ["Si", 0.1712, 0.3447, 0.9983], ["Si", 0.3355, 0.6709, 0.0003], ["Si", 0.3364, 0.1725, 0.0005], ["Si", 0.5065, 0.5039, 0.0004], ["Si", 0.6651, 0.8281, 0.9977], ["Si", 0.5004, 0.0008, 0.0011], ["Si", 0.6654, 0.3359, 0.0002], ["Si", 0.8308, 0.6688, 0.9991], ["Si", 0.8334, 0.1731, 0.9986], ["C", 0.1674, 0.6697, 0.014], ["C", 0.3342, 0.0042, 0.0145], ["C", 0.1687, 0.1739, 0.0131], ["C", 0.3375, 0.505, 0.0134], ["C", 0.502, 0.8349, 0.0139], ["C", 0.5008, 0.3352, 0.0147], ["C", 0.6677, 0.6687, 0.0152], ["C", 0.8323, 0.0027, 0.0116], ["C", 0.6669, 0.1694, 0.0137], ["C", 0.8316, 0.5018, 0.0143], ["C", 0.0007, 0.8353, 0.014], ["C", 0.0017, 0.3369, 0.0134], ["Si", 0.1668, 0.6672, 0.0559], ["Si", 0.3335, 0.0009, 0.056], ["Si", 0.1672, 0.1686, 0.0553], ["Si", 0.3342, 0.5009, 0.0554], ["Si", 0.5007, 0.8331, 0.0555], ["Si", 0.5004, 0.3337, 0.056], ["Si", 0.6668, 0.6671, 0.0558], ["Si", 0.8326, 0.0002, 0.0547], ["Si", 0.6669, 0.1673, 0.0556], ["Si", 0.8325, 0.5003, 0.0557], ["Si", 0.9997, 0.8333, 0.0557], ["Si", 0.0003, 0.3335, 0.0554], ["C", 0.1667, 0.5, 0.0696], ["C", 0.3333, 0.8333, 0.0696], ["C", 0.1667, 1.0, 0.0696], ["C", 0.3333, 0.3333, 0.0696], ["C", 0.5, 0.6667, 0.0696], ["C", 0.5, 0.1667, 0.0696], ["C", 0.6667, 0.5, 0.0696], ["C", 0.8333, 0.8333, 0.0696], ["C", 0.6667, 1.0, 0.0696], ["C", 0.8333, 0.3333, 0.0696], ["C", 0.0, 0.6667, 0.0696], ["C", 0.0, 0.1667, 0.0696], ["Si", 0.1667, 0.5, 0.1115], ["Si", 0.3333, 0.8333, 0.1115], ["Si", 0.1667, 1.0, 0.1115], ["Si", 0.3333, 0.3333, 0.1115], ["Si", 0.5, 0.6667, 0.1115], ["Si", 0.5, 0.1667, 0.1115], ["Si", 0.6667, 0.5, 0.1115], ["Si", 0.8333, 0.8333, 0.1115], ["Si", 0.6667, 1.0, 0.1115], ["Si", 0.8333, 0.3333, 0.1115], ["Si", 0.0, 0.6667, 0.1115], ["Si", 0.0, 0.1667, 0.1115], ["C", 0.1667, 0.6667, 0.1254], ["C", 0.3333, 0.0, 0.1254], ["C", 0.1667, 0.1667, 0.1254], ["C", 0.3333, 0.5, 0.1254], ["C", 0.5, 0.8333, 0.1254], ["C", 0.5, 0.3333, 0.1254], ["C", 0.6667, 0.6667, 0.1254], ["C", 0.8333, 0.0, 0.1254], ["C", 0.6667, 0.1667, 0.1254], ["C", 0.8333, 0.5, 0.1254], ["C", 0.0, 0.8333, 0.1254], ["C", 0.0, 0.3333, 0.1254], ["Si", 0.1667, 0.6667, 0.1672], ["Si", 0.3333, 0.0, 0.1672], ["Si", 0.1667, 0.1667, 0.1672], ["Si", 0.3333, 0.5, 0.1672], ["Si", 0.5, 0.8333, 0.1672], ["Si", 0.5, 0.3333, 0.1672], ["Si", 0.6667, 0.6667, 0.1672], ["Si", 0.8333, 0.0, 0.1672], ["Si", 0.6667, 0.1667, 0.1672], ["Si", 0.8333, 0.5, 0.1672], ["Si", 0.0, 0.8333, 0.1672], ["Si", 0.0, 0.3333, 0.1672], ["C", 1.0, 0.5, 0.181], ["C", 0.1667, 0.8333, 0.181], ["C", 0.0, 0.0, 0.181], ["C", 0.1667, 0.3333, 0.181], ["C", 0.3333, 0.6667, 0.181], ["C", 0.3333, 0.1667, 0.181], ["C", 0.5, 0.5, 0.181], ["C", 0.6667, 0.8333, 0.181], ["C", 0.5, 1.0, 0.181], ["C", 0.6667, 0.3333, 0.181], ["C", 0.8333, 0.6667, 0.181], ["C", 0.8333, 0.1667, 0.181], ["Si", 1.0, 0.5, 0.2229], ["Si", 0.1667, 0.8333, 0.2229], ["Si", 0.0, 0.0, 0.2229], ["Si", 0.1667, 0.3333, 0.2229], ["Si", 0.3333, 0.6667, 0.2229], ["Si", 0.3333, 0.1667, 0.2229], ["Si", 0.5, 0.5, 0.2229], ["Si", 0.6667, 0.8333, 0.2229], ["Si", 0.5, 1.0, 0.2229], ["Si", 0.6667, 0.3333, 0.2229], ["Si", 0.8333, 0.6667, 0.2229], ["Si", 0.8333, 0.1667, 0.2229], ["C", 0.1667, 0.6667, 0.2369], ["C", 0.3333, 0.0, 0.2369], ["C", 0.1667, 0.1667, 0.2369], ["C", 0.3333, 0.5, 0.2369], ["C", 0.5, 0.8333, 0.2369], ["C", 0.5, 0.3333, 0.2369], ["C", 0.6667, 0.6667, 0.2369], ["C", 0.8333, 0.0, 0.2369], ["C", 0.6667, 0.1667, 0.2369], ["C", 0.8333, 0.5, 0.2369], ["C", 0.0, 0.8333, 0.2369], ["C", 0.0, 0.3333, 0.2369], ["H", 0.1667, 0.6667, 0.2606], ["H", 0.3333, 0.0, 0.2606], ["H", 0.1667, 0.1667, 0.2606], ["H", 0.3333, 0.5, 0.2606], ["H", 0.5, 0.8333, 0.2606], ["H", 0.5, 0.3333, 0.2606], ["H", 0.6667, 0.6667, 0.2606], ["H", 0.8333, 0.0, 0.2606], ["H", 0.6667, 0.1667, 0.2606], ["H", 0.8333, 0.5, 0.2606], ["H", 0.0, 0.8333, 0.2606], ["H", 0.0, 0.3333, 0.2606], ["Ta", 0.6048, 0.7639, 0.8906], ["O", 0.6726, 0.191, 0.688], ["O", 0.6479, 0.3323, 0.6427], ["Ta", 0.1002, 0.4831, 0.7252], ["Ta", 0.8628, 0.8778, 0.8249], ["Be", 0.3973, 0.2662, 0.7937], ["O", 0.6551, 0.7963, 0.9627], ["O", 0.1913, 0.5459, 0.6872], ["O", 0.0184, 0.8446, 0.8457], ["O", 0.1195, 0.1379, 0.6911], ["Ta", 0.1013, 0.9849, 0.8739], ["O", 0.3245, 0.6756, 0.9638], ["O", 0.8961, 0.2485, 0.8685], ["O", 0.2155, 0.6819, 0.9162], ["O", 0.7043, 0.1974, 0.9094], ["O", 0.1861, 0.8555, 0.9645], ["O", 0.4122, 0.5944, 0.9128], ["Ta", 0.3546, 0.9934, 0.7817], ["O", 0.4839, 0.675, 0.6886], ["O", 0.1866, 0.149, 0.9126], ["Be", 0.4418, 0.3039, 0.7368], ["Ta", 0.6138, 0.5818, 0.7756], ["O", 0.9868, 0.0115, 0.6412], ["Be", 0.6594, 0.5016, 0.9008], ["O", 0.0373, 0.8757, 0.9095], ["O", 0.0138, 0.0175, 0.8024], ["Be", 0.503, 0.3446, 0.9506], ["Be", 0.0556, 0.3671, 0.8809], ["O", 0.5544, 0.3853, 0.8064], ["O", 0.2609, 0.9506, 0.7445], ["Be", 0.0738, 0.4369, 0.6628], ["O", 0.4506, 0.4495, 0.7521], ["O", 0.2162, 0.5688, 0.8037], ["Be", 0.68, 0.6686, 0.9498], ["O", 0.5242, 0.0338, 0.6441], ["Be", 0.2113, 0.9108, 0.671], ["O", 0.8998, 0.4749, 0.8464], ["O", 0.5235, 0.4942, 0.9646], ["O", 0.3201, 0.9888, 0.9171], ["O", 0.6712, 0.8353, 0.6414], ["O", 0.506, 0.3226, 0.7032], ["Ta", 0.7461, 0.1058, 0.7885], ["Ta", 0.3515, 0.5661, 0.8334], ["O", 0.3401, 0.6846, 0.6422], ["O", 0.1911, 0.3649, 0.898], ["O", 0.186, 0.6503, 0.7459], ["O", 0.7421, 0.2846, 0.78], ["Be", 0.6771, 0.1097, 0.6593], ["O", 0.9823, 0.4999, 0.9651], ["O", 0.7825, 0.4604, 0.9102], ["O", 0.2622, 0.2926, 0.7916], ["O", 0.4875, 0.9838, 0.9654], ["O", 0.8156, 0.6683, 0.964], ["Be", 0.1631, 0.659, 0.7803], ["Be", 0.9893, 0.7855, 0.6596], ["O", 0.818, 0.0148, 0.6939], ["Be", 0.5876, 0.3582, 0.838], ["O", 0.4912, 0.3624, 0.9153], ["O", 0.2334, 0.8125, 0.795], ["O", 0.4734, 0.2206, 0.7639], ["Be", 0.8225, 0.2979, 0.7028], ["Ta", 0.3574, 0.8546, 0.9353], ["O", 0.0094, 0.4118, 0.9136], ["O", 0.002, 0.4978, 0.6428], ["O", 0.7215, 0.4922, 0.7622], ["Be", 0.8454, 0.444, 0.7633], ["O", 0.9824, 0.0567, 0.8629], ["Ta", 0.841, 0.3601, 0.9384], ["O", 0.751, 0.9792, 0.894], ["Be", 0.6226, 0.3299, 0.7786], ["Be", 0.169, 0.134, 0.8007], ["O", 0.346, 0.1822, 0.9636], ["Be", 0.661, 0.0365, 0.9093], ["Ta", 0.0137, 0.4412, 0.8187], ["O", 0.1257, 0.326, 0.6442], ["O", 0.5174, 0.8859, 0.9118], ["Ta", 0.5031, 0.2121, 0.6726], ["O", 0.2928, 0.1446, 0.865], ["O", 0.9858, 0.9421, 0.7393], ["O", 0.1441, 0.8335, 0.6417], ["O", 0.8293, 0.2011, 0.9628], ["O", 0.1546, 0.3724, 0.7449], ["O", 0.1851, 0.3793, 0.9623], ["O", 0.3319, 0.0345, 0.6888], ["Ta", 0.2295, 0.5173, 0.9293], ["O", 0.4904, 0.6067, 0.8043], ["O", 0.3561, 0.1882, 0.6429], ["Ta", 0.3369, 0.3123, 0.8888], ["O", 0.7825, 0.719, 0.8008], ["O", 0.5264, 0.5172, 0.6428], ["O", 0.64, 0.4409, 0.8674], ["O", 0.965, 0.3107, 0.6881], ["O", 0.1452, 0.4642, 0.8522], ["O", 0.2637, 0.2026, 0.7372], ["Ta", 0.1661, 0.0048, 0.9394], ["Ta", 0.172, 0.0224, 0.7188], ["O", 0.0677, 0.8557, 0.6891], ["O", 0.6602, 0.7474, 0.7515], ["O", 0.817, 0.1487, 0.6414], ["O", 0.9854, 0.5355, 0.7852], ["O", 0.7851, 0.0446, 0.7529], ["O", 0.7664, 0.7463, 0.699], ["O", 0.7218, 0.7761, 0.8592], ["O", 0.6571, 0.3355, 0.9631], ["O", 0.027, 0.0067, 0.9649], ["O", 0.7518, 0.9772, 0.8174], ["Be", 0.2706, 0.3392, 0.7582], ["O", 0.3796, 0.4255, 0.8538], ["Ta", 0.7581, 0.3343, 0.8729], ["Ta", 0.6336, 0.6847, 0.6675], ["Ta", 0.8029, 0.8982, 0.7283], ["O", 0.8903, 0.4091, 0.7298], ["O", 0.451, 0.7175, 0.8597], ["O", 0.6737, 0.655, 0.9126], ["Ta", 0.9805, 0.145, 0.6698], ["Be", 0.8682, 0.0949, 0.8738], ["O", 0.9374, 0.2545, 0.8053], ["Be", 0.3412, 0.6419, 0.6734], ["O", 0.5389, 0.0103, 0.7882], ["O", 0.6231, 0.2286, 0.8446], ["O", 0.2986, 0.098, 0.8068], ["O", 0.8393, 0.6946, 0.6439]]}, "structure_after_r2scan": {"lattice_angstrom": [[9.228, 5.328, 0.0], [-9.228, 5.328, 0.0], [0.0, 0.0, 45.175]], "sites_fractional": [["Si", 0.0004, 0.4986, 0.6077], ["Si", 0.1651, 0.8318, 0.6049], ["Si", 0.9985, 0.9997, 0.6047], ["Si", 0.1604, 0.3305, 0.6077], ["Si", 0.3337, 0.6695, 0.6074], ["Si", 0.337, 0.1696, 0.6071], ["Si", 0.5019, 0.5001, 0.6064], ["Si", 0.6673, 0.8342, 0.6047], ["Si", 0.5036, 0.0037, 0.6072], ["Si", 0.666, 0.3351, 0.6069], ["Si", 0.8344, 0.6692, 0.6066], ["Si", 0.8311, 0.1638, 0.6051], ["C", 0.1664, 0.666, 0.5926], ["C", 0.3345, 0.0005, 0.5936], ["C", 0.1682, 0.1679, 0.5936], ["C", 0.3316, 0.4986, 0.5946], ["C", 0.5008, 0.8359, 0.5929], ["C", 0.5007, 0.3349, 0.5923], ["C", 0.6671, 0.6669, 0.5922], ["C", 0.8327, 0.9994, 0.5912], ["C", 0.6673, 0.1691, 0.5924], ["C", 0.834, 0.5016, 0.5939], ["C", 0.9996, 0.8339, 0.5919], ["C", 0.9977, 0.3316, 0.5924], ["Si", 0.1665, 0.6661, 0.5511], ["Si", 0.3339, 0.0001, 0.5512], ["Si", 0.1674, 0.1674, 0.5512], ["Si", 0.3325, 0.4992, 0.5517], ["Si", 0.4999, 0.8341, 0.551], ["Si", 0.5001, 0.3337, 0.5509], ["Si", 0.6669, 0.6664, 0.5506], ["Si", 0.833, 0.9998, 0.5501], ["Si", 0.6668, 0.1672, 0.5508], ["Si", 0.8335, 0.5002, 0.5515], ["Si", 0.9994, 0.833, 0.5505], ["Si", 0.9996, 0.3331, 0.5509], ["C", 0.1667, 0.5, 0.5371], ["C", 0.3333, 0.8333, 0.5371], ["C", 0.1667, 1.0, 0.5371], ["C", 0.3333, 0.3333, 0.5371], ["C", 0.5, 0.6667, 0.5371], ["C", 0.5, 0.1667, 0.5371], ["C", 0.6667, 0.5, 0.5371], ["C", 0.8333, 0.8333, 0.5371], ["C", 0.6667, 1.0, 0.5371], ["C", 0.8333, 0.3333, 0.5371], ["C", 0.0, 0.6667, 0.5371], ["C", 0.0, 0.1667, 0.5371], ["Si", 0.1667, 0.5, 0.4952], ["Si", 0.3333, 0.8333, 0.4952], ["Si", 0.1667, 1.0, 0.4952], ["Si", 0.3333, 0.3333, 0.4952], ["Si", 0.5, 0.6667, 0.4952], ["Si", 0.5, 0.1667, 0.4952], ["Si", 0.6667, 0.5, 0.4952], ["Si", 0.8333, 0.8333, 0.4952], ["Si", 0.6667, 1.0, 0.4952], ["Si", 0.8333, 0.3333, 0.4952], ["Si", 0.0, 0.6667, 0.4952], ["Si", 0.0, 0.1667, 0.4952], ["C", 0.1667, 0.6667, 0.4812], ["C", 0.3333, 0.0, 0.4812], ["C", 0.1667, 0.1667, 0.4812], ["C", 0.3333, 0.5, 0.4812], ["C", 0.5, 0.8333, 0.4812], ["C", 0.5, 0.3333, 0.4812], ["C", 0.6667, 0.6667, 0.4812], ["C", 0.8333, 0.0, 0.4812], ["C", 0.6667, 0.1667, 0.4812], ["C", 0.8333, 0.5, 0.4812], ["C", 0.0, 0.8333, 0.4812], ["C", 0.0, 0.3333, 0.4812], ["Si", 0.1667, 0.6667, 0.4394], ["Si", 0.3333, 0.0, 0.4394], ["Si", 0.1667, 0.1667, 0.4394], ["Si", 0.3333, 0.5, 0.4394], ["Si", 0.5, 0.8333, 0.4394], ["Si", 0.5, 0.3333, 0.4394], ["Si", 0.6667, 0.6667, 0.4394], ["Si", 0.8333, 0.0, 0.4394], ["Si", 0.6667, 0.1667, 0.4394], ["Si", 0.8333, 0.5, 0.4394], ["Si", 0.0, 0.8333, 0.4394], ["Si", 0.0, 0.3333, 0.4394], ["C", 1.0, 0.5, 0.4256], ["C", 0.1667, 0.8333, 0.4256], ["C", 0.0, 0.0, 0.4256], ["C", 0.1667, 0.3333, 0.4256], ["C", 0.3333, 0.6667, 0.4256], ["C", 0.3333, 0.1667, 0.4256], ["C", 0.5, 0.5, 0.4256], ["C", 0.6667, 0.8333, 0.4256], ["C", 0.5, 1.0, 0.4256], ["C", 0.6667, 0.3333, 0.4256], ["C", 0.8333, 0.6667, 0.4256], ["C", 0.8333, 0.1667, 0.4256], ["Si", 1.0, 0.5, 0.3837], ["Si", 0.1667, 0.8333, 0.3837], ["Si", 0.0, 0.0, 0.3837], ["Si", 0.1667, 0.3333, 0.3837], ["Si", 0.3333, 0.6667, 0.3837], ["Si", 0.3333, 0.1667, 0.3837], ["Si", 0.5, 0.5, 0.3837], ["Si", 0.6667, 0.8333, 0.3837], ["Si", 0.5, 1.0, 0.3837], ["Si", 0.6667, 0.3333, 0.3837], ["Si", 0.8333, 0.6667, 0.3837], ["Si", 0.8333, 0.1667, 0.3837], ["C", 0.1667, 0.6667, 0.3697], ["C", 0.3333, 0.0, 0.3697], ["C", 0.1667, 0.1667, 0.3697], ["C", 0.3333, 0.5, 0.3697], ["C", 0.5, 0.8333, 0.3697], ["C", 0.5, 0.3333, 0.3697], ["C", 0.6667, 0.6667, 0.3697], ["C", 0.8333, 0.0, 0.3697], ["C", 0.6667, 0.1667, 0.3697], ["C", 0.8333, 0.5, 0.3697], ["C", 0.0, 0.8333, 0.3697], ["C", 0.0, 0.3333, 0.3697], ["H", 0.1667, 0.6667, 0.346], ["H", 0.3333, 0.0, 0.346], ["H", 0.1667, 0.1667, 0.346], ["H", 0.3333, 0.5, 0.346], ["H", 0.5, 0.8333, 0.346], ["H", 0.5, 0.3333, 0.346], ["H", 0.6667, 0.6667, 0.346], ["H", 0.8333, 0.0, 0.346], ["H", 0.6667, 0.1667, 0.346], ["H", 0.8333, 0.5, 0.346], ["H", 0.0, 0.8333, 0.346], ["H", 0.0, 0.3333, 0.346], ["Si", 0.9962, 0.499, 0.0014], ["Si", 0.1671, 0.8332, 0.0018], ["Si", 0.0001, 0.9997, 0.0012], ["Si", 0.1694, 0.3397, 0.9988], ["Si", 0.3339, 0.6663, 0.0003], ["Si", 0.3343, 0.1674, 0.0009], ["Si", 0.5046, 0.4996, 0.0006], ["Si", 0.6635, 0.8236, 0.9976], ["Si", 0.4985, 0.9963, 0.0007], ["Si", 0.6649, 0.3319, 0.0006], ["Si", 0.8299, 0.665, 0.9994], ["Si", 0.832, 0.1679, 0.9994], ["C", 0.1658, 0.6653, 0.0138], ["C", 0.3333, 0.0002, 0.0146], ["C", 0.1673, 0.1702, 0.0132], ["C", 0.3362, 0.5013, 0.0134], ["C", 0.5007, 0.8313, 0.0136], ["C", 0.4995, 0.3312, 0.0147], ["C", 0.6665, 0.6651, 0.0152], ["C", 0.8306, 0.9984, 0.0118], ["C", 0.6651, 0.1649, 0.0137], ["C", 0.831, 0.4988, 0.0143], ["C", 0.9995, 0.832, 0.014], ["C", 0.0004, 0.3331, 0.0136], ["Si", 0.1664, 0.6664, 0.0559], ["Si", 0.3335, 0.0003, 0.0561], ["Si", 0.1669, 0.168, 0.0555], ["Si", 0.3342, 0.5005, 0.0555], ["Si", 0.5005, 0.8324, 0.0554], ["Si", 0.5001, 0.333, 0.0561], ["Si", 0.6664, 0.6665, 0.0559], ["Si", 0.8321, 0.9993, 0.0549], ["Si", 0.6663, 0.1663, 0.0556], ["Si", 0.8323, 0.4997, 0.0558], ["Si", 0.9994, 0.8326, 0.0558], ["Si", 0.0001, 0.3329, 0.0555], ["C", 0.1667, 0.5, 0.0696], ["C", 0.3333, 0.8333, 0.0696], ["C", 0.1667, 1.0, 0.0696], ["C", 0.3333, 0.3333, 0.0696], ["C", 0.5, 0.6667, 0.0696], ["C", 0.5, 0.1667, 0.0696], ["C", 0.6667, 0.5, 0.0696], ["C", 0.8333, 0.8333, 0.0696], ["C", 0.6667, 1.0, 0.0696], ["C", 0.8333, 0.3333, 0.0696], ["C", 0.0, 0.6667, 0.0696], ["C", 0.0, 0.1667, 0.0696], ["Si", 0.1667, 0.5, 0.1115], ["Si", 0.3333, 0.8333, 0.1115], ["Si", 0.1667, 1.0, 0.1115], ["Si", 0.3333, 0.3333, 0.1115], ["Si", 0.5, 0.6667, 0.1115], ["Si", 0.5, 0.1667, 0.1115], ["Si", 0.6667, 0.5, 0.1115], ["Si", 0.8333, 0.8333, 0.1115], ["Si", 0.6667, 1.0, 0.1115], ["Si", 0.8333, 0.3333, 0.1115], ["Si", 0.0, 0.6667, 0.1115], ["Si", 0.0, 0.1667, 0.1115], ["C", 0.1667, 0.6667, 0.1254], ["C", 0.3333, 0.0, 0.1254], ["C", 0.1667, 0.1667, 0.1254], ["C", 0.3333, 0.5, 0.1254], ["C", 0.5, 0.8333, 0.1254], ["C", 0.5, 0.3333, 0.1254], ["C", 0.6667, 0.6667, 0.1254], ["C", 0.8333, 0.0, 0.1254], ["C", 0.6667, 0.1667, 0.1254], ["C", 0.8333, 0.5, 0.1254], ["C", 0.0, 0.8333, 0.1254], ["C", 0.0, 0.3333, 0.1254], ["Si", 0.1667, 0.6667, 0.1672], ["Si", 0.3333, 0.0, 0.1672], ["Si", 0.1667, 0.1667, 0.1672], ["Si", 0.3333, 0.5, 0.1672], ["Si", 0.5, 0.8333, 0.1672], ["Si", 0.5, 0.3333, 0.1672], ["Si", 0.6667, 0.6667, 0.1672], ["Si", 0.8333, 0.0, 0.1672], ["Si", 0.6667, 0.1667, 0.1672], ["Si", 0.8333, 0.5, 0.1672], ["Si", 0.0, 0.8333, 0.1672], ["Si", 0.0, 0.3333, 0.1672], ["C", 1.0, 0.5, 0.181], ["C", 0.1667, 0.8333, 0.181], ["C", 0.0, 0.0, 0.181], ["C", 0.1667, 0.3333, 0.181], ["C", 0.3333, 0.6667, 0.181], ["C", 0.3333, 0.1667, 0.181], ["C", 0.5, 0.5, 0.181], ["C", 0.6667, 0.8333, 0.181], ["C", 0.5, 1.0, 0.181], ["C", 0.6667, 0.3333, 0.181], ["C", 0.8333, 0.6667, 0.181], ["C", 0.8333, 0.1667, 0.181], ["Si", 1.0, 0.5, 0.2229], ["Si", 0.1667, 0.8333, 0.2229], ["Si", 0.0, 0.0, 0.2229], ["Si", 0.1667, 0.3333, 0.2229], ["Si", 0.3333, 0.6667, 0.2229], ["Si", 0.3333, 0.1667, 0.2229], ["Si", 0.5, 0.5, 0.2229], ["Si", 0.6667, 0.8333, 0.2229], ["Si", 0.5, 1.0, 0.2229], ["Si", 0.6667, 0.3333, 0.2229], ["Si", 0.8333, 0.6667, 0.2229], ["Si", 0.8333, 0.1667, 0.2229], ["C", 0.1667, 0.6667, 0.2369], ["C", 0.3333, 0.0, 0.2369], ["C", 0.1667, 0.1667, 0.2369], ["C", 0.3333, 0.5, 0.2369], ["C", 0.5, 0.8333, 0.2369], ["C", 0.5, 0.3333, 0.2369], ["C", 0.6667, 0.6667, 0.2369], ["C", 0.8333, 0.0, 0.2369], ["C", 0.6667, 0.1667, 0.2369], ["C", 0.8333, 0.5, 0.2369], ["C", 0.0, 0.8333, 0.2369], ["C", 0.0, 0.3333, 0.2369], ["H", 0.1667, 0.6667, 0.2606], ["H", 0.3333, 0.0, 0.2606], ["H", 0.1667, 0.1667, 0.2606], ["H", 0.3333, 0.5, 0.2606], ["H", 0.5, 0.8333, 0.2606], ["H", 0.5, 0.3333, 0.2606], ["H", 0.6667, 0.6667, 0.2606], ["H", 0.8333, 0.0, 0.2606], ["H", 0.6667, 0.1667, 0.2606], ["H", 0.8333, 0.5, 0.2606], ["H", 0.0, 0.8333, 0.2606], ["H", 0.0, 0.3333, 0.2606], ["Ta", 0.6013, 0.7456, 0.891], ["O", 0.674, 0.1734, 0.6879], ["O", 0.6504, 0.3268, 0.643], ["Ta", 0.1005, 0.4569, 0.7249], ["Ta", 0.8652, 0.8478, 0.8269], ["Be", 0.3961, 0.2345, 0.7932], ["O", 0.653, 0.7888, 0.9626], ["O", 0.1954, 0.5287, 0.6872], ["O", 0.02, 0.8216, 0.8485], ["O", 0.1206, 0.1167, 0.6912], ["Ta", 0.1054, 0.9688, 0.8757], ["O", 0.3219, 0.6678, 0.9635], ["O", 0.8951, 0.2282, 0.8685], ["O", 0.2119, 0.668, 0.9161], ["O", 0.7045, 0.1796, 0.9099], ["O", 0.1834, 0.8478, 0.9647], ["O", 0.4074, 0.5765, 0.9122], ["Ta", 0.3584, 0.9648, 0.7816], ["O", 0.4894, 0.6745, 0.6885], ["O", 0.1881, 0.1362, 0.9124], ["Be", 0.4498, 0.2806, 0.7373], ["Ta", 0.6154, 0.5549, 0.7772], ["O", 0.9885, 0.0025, 0.6409], ["Be", 0.6521, 0.48, 0.9013], ["O", 0.0274, 0.8653, 0.9115], ["O", 0.0136, 0.9823, 0.803], ["Be", 0.4988, 0.3362, 0.9515], ["Be", 0.0518, 0.3499, 0.8813], ["O", 0.5484, 0.3537, 0.8074], ["O", 0.2654, 0.9255, 0.7441], ["Be", 0.0752, 0.4244, 0.6626], ["O", 0.4545, 0.4233, 0.753], ["O", 0.211, 0.5356, 0.803], ["Be", 0.6764, 0.6574, 0.9506], ["O", 0.5256, 0.0269, 0.6438], ["Be", 0.2118, 0.8911, 0.6707], ["O", 0.8872, 0.4461, 0.8455], ["O", 0.5228, 0.488, 0.9648], ["O", 0.3062, 0.9681, 0.9156], ["O", 0.6718, 0.8312, 0.6415], ["O", 0.5118, 0.3029, 0.7036], ["Ta", 0.7506, 0.0778, 0.7899], ["Ta", 0.3504, 0.5512, 0.8335], ["O", 0.3404, 0.6803, 0.6426], ["O", 0.1873, 0.3485, 0.898], ["O", 0.1846, 0.623, 0.7458], ["O", 0.746, 0.26, 0.7837], ["Be", 0.6785, 0.0945, 0.6592], ["O", 0.9789, 0.4901, 0.9649], ["O", 0.7788, 0.4425, 0.9093], ["O", 0.2595, 0.2564, 0.7904], ["O", 0.4828, 0.9778, 0.9648], ["O", 0.8153, 0.6625, 0.9642], ["Be", 0.1617, 0.6282, 0.7803], ["Be", 0.9903, 0.769, 0.6594], ["O", 0.824, 0.9984, 0.6947], ["Be", 0.571, 0.3218, 0.8393], ["O", 0.4882, 0.3476, 0.9165], ["O", 0.2383, 0.7834, 0.7946], ["O", 0.4781, 0.1935, 0.7644], ["Be", 0.8218, 0.2757, 0.7037], ["Ta", 0.3532, 0.8434, 0.9352], ["O", 0.0051, 0.3956, 0.9137], ["O", 0.0056, 0.4908, 0.6431], ["O", 0.7223, 0.4627, 0.7642], ["Be", 0.8466, 0.4162, 0.7647], ["O", 0.9809, 0.0326, 0.8636], ["Ta", 0.8371, 0.3471, 0.9392], ["O", 0.7473, 0.9602, 0.8938], ["Be", 0.6246, 0.3027, 0.7807], ["Be", 0.1681, 0.1004, 0.8006], ["O", 0.3428, 0.1739, 0.9637], ["Be", 0.6595, 0.0182, 0.9096], ["Ta", 0.0074, 0.4117, 0.8192], ["O", 0.1261, 0.3151, 0.6443], ["O", 0.5131, 0.8707, 0.9121], ["Ta", 0.5062, 0.198, 0.6717], ["O", 0.2934, 0.1353, 0.8647], ["O", 0.9911, 0.9202, 0.7391], ["O", 0.1432, 0.8246, 0.641], ["O", 0.8271, 0.1909, 0.9632], ["O", 0.1601, 0.3481, 0.7437], ["O", 0.1817, 0.3697, 0.9625], ["O", 0.3328, 0.0165, 0.688], ["Ta", 0.2241, 0.5035, 0.9292], ["O", 0.4886, 0.5826, 0.8046], ["O", 0.3582, 0.1798, 0.643], ["Ta", 0.3373, 0.3004, 0.889], ["O", 0.7811, 0.6852, 0.8038], ["O", 0.5256, 0.5125, 0.6429], ["O", 0.6217, 0.4094, 0.8682], ["O", 0.9664, 0.2969, 0.6881], ["O", 0.1419, 0.4518, 0.8528], ["O", 0.2723, 0.181, 0.7362], ["Ta", 0.1593, 0.9938, 0.9407], ["Ta", 0.1783, 0.0001, 0.7186], ["O", 0.0692, 0.8321, 0.6892], ["O", 0.673, 0.7225, 0.753], ["O", 0.8188, 0.1389, 0.6416], ["O", 0.9862, 0.5113, 0.7858], ["O", 0.789, 0.0194, 0.754], ["O", 0.7666, 0.7277, 0.6989], ["O", 0.7194, 0.7519, 0.8603], ["O", 0.6576, 0.3291, 0.9633], ["O", 0.0222, 0.0025, 0.9651], ["O", 0.7555, 0.9509, 0.8188], ["Be", 0.2732, 0.3122, 0.7577], ["O", 0.3735, 0.4098, 0.8535], ["Ta", 0.751, 0.3109, 0.8732], ["Ta", 0.6362, 0.6792, 0.6671], ["Ta", 0.8078, 0.8763, 0.7289], ["O", 0.8893, 0.3791, 0.7316], ["O", 0.4525, 0.7052, 0.8592], ["O", 0.6685, 0.6359, 0.9131], ["Ta", 0.9844, 0.1306, 0.6703], ["Be", 0.8673, 0.0738, 0.8736], ["O", 0.9445, 0.226, 0.8058], ["Be", 0.3432, 0.6338, 0.6735], ["O", 0.5432, 0.9822, 0.7882], ["O", 0.6114, 0.1971, 0.8464], ["O", 0.2992, 0.0657, 0.8068], ["O", 0.8401, 0.688, 0.6435]]}, "definitions": "The barrier for holes is the channel's valence edge less the insulator's, and that for electrons is the insulator's conduction edge less the channel's. By our own rule, the glass's valence edge passes over one filled level for every 20 anions, which in oxides usually puts it 0.2 to 0.7 eV under the highest, and with nitrogen can put it further. Its conduction edge passes over up to as many empty levels that are spread over fewer than ten atoms.", "run_times": ["r²SCAN and HSE06 on the channel's crystal (8 atoms): 8 s on 16 vCPUs (Intel Xeon).", "melt, quench and vibrations of the glass with PET-MAD, 6 runs (110 atoms): 1,181 to 3,179 s each on 4 vCPUs (AMD EPYC, Intel Xeon).", "r²SCAN relaxation of the glass in the DFT code, 6 runs (110 atoms): 138 to 606 s each on 16 vCPUs (AMD EPYC, Intel Xeon).", "levels of the glass in the DFT code, once with HSE06 and twice with dielectric-dependent PBE0, 6 runs (110 atoms): 315 to 373 s each on 16 vCPUs (AMD EPYC, Intel Xeon).", "melt and quench of the insulator on the channel with PET-MAD, 10 runs (290 atoms): 1,152 to 1,842 s each on 16 vCPUs (AMD EPYC, Intel Xeon).", "r²SCAN relaxation of the stack in the DFT code, 10 runs (386 atoms): 238 to 728 s each on 16 vCPUs (Intel Xeon)."]}